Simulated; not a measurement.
{"material": "LaAl₀.₇₅Lu₀.₂₅O₃/Sr₀.₅Pb₀.₅Ti₀.₅Ge₀.₅O₃ on SrTiO₃(001)", "family": "junctions of perovskite oxides", "design": {"substrate": "SrTiO3", "face": "001", "first": "LaAl0.75Lu0.25O3", "second": "Sr0.5Pb0.5Ti0.5Ge0.5O3"}, "junction": "LaAl₀.₇₅Lu₀.₂₅O₃/Sr₀.₅Pb₀.₅Ti₀.₅Ge₀.₅O₃ on SrTiO₃(001)", "structure": "perovskite", "substrate": "SrTiO₃", "face": "(001)", "method": {"program": "dft", "version": "0.2.0 for most permittivities and relaxations of superlattices", "settings": "PAW at 520 eV. Each layer is relaxed in r²SCAN as a strained bulk crystal. Its band edges are those of a dielectric-dependent hybrid, which is PBE0 with its share of exact exchange set once to the inverse of the layer's electronic permittivity in r²SCAN. r²SCAN adds the shifts from a finer k-mesh and from spin–orbit coupling. The potentials at the atoms of an r²SCAN superlattice line up the two layers, whose middles are held while the interfaces relax, and the barriers are the mean of its two interfaces'."}, "check_against_measurements": {"summary": "The barrier for holes was compared with five measured junctions (Schafranek et al., 2011; Treske et al., 2015; Baniecki et al., 2017; Kim et al., 2019; Hoffmann et al., 2026), which are too few for a verdict. Two of the five are photoemission values that their authors think 0.3 and 0.4 eV too small, and two more junctions were left out since laboratories disagree. Its mean error was 0.58 eV in a value, more than the measured values' mean size of 0.34 eV, and 0.43 eV in a change between two junctions, which beats predicting no change (0.73 eV) only through one of the five. Two barriers calculated as 1.1 eV were measured as 0.16 and 0.30 eV, and one calculated as −0.54 eV as 0.15 eV. HSE06, which hadn't been chosen beforehand, did better on the same five, with 0.37 eV in a value and 0.16 eV in a change. The barrier for electrons did worse than predicting no change, with a mean error of 1.2 eV on six junctions, whose values were derived from valence offsets and gaps, or from tunnelling fits that their authors call underestimates (Kim et al., 2017 and 2019; Cho et al., 2021). Alloys and the gaps are unchecked.", "properties": {"barrier for holes": {"bar": "missed, with too few cases, an error in a change of 0.43 eV, against a bar of 0.35 and 0.73 for predicting no change, and an error in a value of 0.58 eV, against a bar of 0.17", "least_change_taken_as_resolved": "0.75 eV"}}, "failed": {"barrier for electrons": "an error in a change of 0.83 eV, against a bar of 0.13 and 0.27 for predicting no change"}}, "warnings": "An alloy is one small ordered cell, the interfaces are undoped, and the atoms don't vibrate. Whether a layer could be grown, or would relax its strain, separate or take another structure, is untested. Each bulk layer keeps a centre of inversion, so a ferroelectric is calculated unpolarised. The superlattice's free planes can polarise. In five junctions with a titanate, barring their moves in the plane changed the r²SCAN line-up by up to 0.05 eV. Relaxed in the DFT code's r²SCAN, eleven alloys' lattice constants lay from 0.1% below to 0.8% above the interpolated ones, so an alloy's strains can be out by that much. Two B cations in equal amounts are in rock-salt order, whose gap may be far from a random alloy's. The layers share an AO plane at one interface and a BO₂ plane at the other, and the barriers are the mean of the two. Those planes leave no charge even where the cations' valences differ, so any electron gas is left out.", "definitions": "The barrier for electrons is the second layer's conduction edge less the first's, and that for holes is the first's valence edge less the second's. Of the four methods, the last is the result, and the only one that the check against measurements speaks of. The substrate only sets the lattice in the plane. Strain is positive under tension, against a lattice that in an alloy is interpolated linearly between calculated ones.", "barriers_from_the_first_layer_into_the_second_eV": {"r²SCAN": {"electrons": -1.828, "holes": -0.113}, "HSE06": {"electrons": -1.698, "holes": -0.567}, "dielectric-dependent hybrid": {"electrons": -1.874, "holes": -0.768}, "that hybrid with spin–orbit coupling": {"electrons": -1.908, "holes": -0.575}}, "calculated_alignment": "straddling (type I)", "layers": [{"material": "LaAl₀.₇₅Lu₀.₂₅O₃", "is_an_ordered_model_of_an_alloy": true, "strains_along_the_cell_vectors_in_the_plane_percent": [0.42, 0.42], "principal_strains_in_the_plane_percent": [0.42, 0.42], "strain_along_the_growth_percent": 0.38, "mean_bonds_A": {"Al–O": 1.933, "Lu–O": 2.14}, "warning": "The spin–orbit shift of a valence edge with Lu 4f in it is r²SCAN's, and is too large. In LaLuO₃ the DFT code gives 0.21 eV in r²SCAN, and 0.04 eV in the hybrid itself.", "mean_B_O_B_angles_degrees": {"in the plane": 159.6, "across the plane": 161.3}, "electronic_permittivity_r2scan": 4.42, "share_of_exact_exchange": 0.226, "orbitals_of_the_edges_r2scan": {"valence": {"O 2p": 0.766, "Lu 4f": 0.214, "La 5p": 0.006, "La 5d": 0.005, "La 4f": 0.005}, "conduction": {"O 2s": 0.035, "O 2p": 0.051, "Lu 5d": 0.006, "La 5d": 0.599, "La 4f": 0.308}}, "gap_eV": {"r²SCAN": 4.47, "HSE06": 5.721, "dielectric-dependent hybrid": 6.245, "that hybrid with spin–orbit coupling": 6.045}, "structure_before_relaxing_A": {"symbols": ["O", "O", "O", "O", "O", "O", "O", "O", "O", "O", "O", "O", "Al", "Al", "Al", "Lu", "La", "La", "La", "La"], "cell": [[5.524, 0.0, 0.0], [0.0, 5.524, 0.0], [0.0, 0.0, 7.75955]], "positions": [[1.2429, 1.5191, -0.194003], [4.0049, 1.2429, 0.194003], [1.5191, 4.2811, -0.194003], [4.2811, 4.0049, 0.194003], [0.276179, 0.0, 1.939888], [2.485821, 2.762, 1.939888], [1.2429, 1.5191, 4.073779], [4.0049, 1.2429, 3.685772], [1.5191, 4.2811, 4.073779], [4.2811, 4.0049, 3.685772], [-0.276179, 0.0, 5.819663], [3.038179, 2.762, 5.819663], [0.0, 0.0, 0.0], [2.762, 2.762, 0.0], [0.0, 0.0, 3.879775], [2.762, 2.762, 3.879775], [2.762, 0.0, 1.939888], [0.0, 2.762, 1.939888], [2.762, 0.0, 5.819663], [0.0, 2.762, 5.819663]]}, "structure_after_relaxing_A": {"symbols": ["O", "O", "O", "O", "O", "O", "O", "O", "O", "O", "O", "O", "Al", "Al", "Al", "Lu", "La", "La", "La", "La"], "cell": [[5.524, 0.0, 0.0], [0.0, 5.524, 0.0], [0.004314, 0.064222, 7.808381]], "positions": [[1.409347, 1.407086, 7.563075], [4.180706, 1.403331, 0.199672], [1.347608, 4.184891, 7.608709], [4.118967, 4.181136, 0.245307], [0.325865, 0.0808, 1.900602], [2.453099, 2.75412, 1.798227], [0.984076, 1.617475, 4.13198], [3.952889, 1.02208, 3.680726], [1.575425, 4.566142, 4.127655], [4.544238, 3.970747, 3.676401], [5.202449, -0.016578, 5.907779], [3.075215, 2.834102, 6.010154], [0.0, -0.0, 0.0], [2.762, 2.762, 0.0], [0.002157, 0.032111, 3.904191], [2.764157, 2.794111, 3.904191], [2.760512, -0.021062, 1.867228], [0.000556, 2.702203, 1.872218], [2.767802, 0.085284, 5.941153], [0.003757, 2.886019, 5.936163]]}}, {"material": "Sr₀.₅Pb₀.₅Ti₀.₅Ge₀.₅O₃", "is_an_ordered_model_of_an_alloy": true, "strains_along_the_cell_vectors_in_the_plane_percent": [0.91, 0.91], "principal_strains_in_the_plane_percent": [0.91, 0.91], "strain_along_the_growth_percent": -0.78, "mean_bonds_A": {"Ti–O": 1.973, "Ge–O": 1.911}, "mean_B_O_B_angles_degrees": {"in the plane": 178.7, "across the plane": 179.9}, "electronic_permittivity_r2scan": 5.58, "share_of_exact_exchange": 0.179, "orbitals_of_the_edges_r2scan": {"valence": {"O 2p": 0.711, "Pb 6s": 0.285}, "conduction": {"O 2s": 0.017, "O 2p": 0.074, "Ti 3d": 0.855, "Ge 4s": 0.006, "Pb 6p": 0.046}}, "gap_eV": {"r²SCAN": 2.53, "HSE06": 3.456, "dielectric-dependent hybrid": 3.603, "that hybrid with spin–orbit coupling": 3.562}, "structure_before_relaxing_A": {"symbols": ["O", "O", "O", "O", "O", "O", "O", "O", "O", "O", "O", "O", "Ti", "Ge", "Ge", "Ti", "Sr", "Pb", "Sr", "Pb"], "cell": [[5.524, 0.0, 0.0], [0.0, 5.524, 0.0], [0.0, 0.0, 7.699878]], "positions": [[1.2429, 1.5191, -0.192482], [4.0049, 1.2429, 0.192482], [1.5191, 4.2811, -0.192482], [4.2811, 4.0049, 0.192482], [0.276221, 0.0, 1.924969], [2.485779, 2.762, 1.924969], [1.2429, 1.5191, 4.042421], [4.0049, 1.2429, 3.657457], [1.5191, 4.2811, 4.042421], [4.2811, 4.0049, 3.657457], [-0.276221, 0.0, 5.774908], [3.038221, 2.762, 5.774908], [0.0, 0.0, 0.0], [2.762, 2.762, 0.0], [0.0, 0.0, 3.849939], [2.762, 2.762, 3.849939], [2.762, 0.0, 1.924969], [0.0, 2.762, 1.924969], [2.762, 0.0, 5.774908], [0.0, 2.762, 5.774908]]}, "structure_after_relaxing_A": {"symbols": ["O", "O", "O", "O", "O", "O", "O", "O", "O", "O", "O", "O", "Ti", "Ge", "Ge", "Ti", "Sr", "Pb", "Sr", "Pb"], "cell": [[5.524, 0.0, 0.0], [0.0, 5.524, 0.0], [-4.1e-05, 5.7e-05, 7.681827]], "positions": [[1.418137, 1.387042, 7.680424], [4.10577, 1.386937, 0.001388], [1.418189, 4.13712, 7.680439], [4.105822, 4.137015, 0.001403], [0.001929, 8.1e-05, 1.9518], [2.760151, 2.762018, 1.889098], [1.374991, 1.343854, 3.842298], [4.148897, 1.343774, 3.839563], [1.375062, 4.180283, 3.842264], [4.148968, 4.180203, 3.839529], [5.52203, -2.4e-05, 5.730027], [2.763808, 2.762039, 5.792729], [0.0, -0.0, 0.0], [2.762, 2.762, 0.0], [-2e-05, 2.9e-05, 3.840913], [2.76198, 2.762029, 3.840913], [2.761748, -5e-06, 1.920438], [-0.000295, 2.762046, 1.92047], [2.762211, 6.2e-05, 5.761389], [0.000254, 2.762011, 5.761357]]}}], "superlattice": {"thicknesses_A": {"LaAl₀.₇₅Lu₀.₂₅O₃": 21.5, "Sr₀.₅Pb₀.₅Ti₀.₅Ge₀.₅O₃": 25.0}, "atoms_held": [1, 3, 6, 8, 11, 14, 17, 20, 23, 26, 29, 31, 34, 36, 39, 42, 45, 48, 51, 53, 56, 59, 63, 66, 70, 73, 76, 79, 82, 85, 89, 92, 95, 98, 102, 105, 108, 111, 115, 118], "structure_before_relaxing_A": {"symbols": ["O", "O", "O", "O", "O", "O", "O", "O", "O", "O", "O", "O", "O", "O", "O", "O", "O", "O", "O", "O", "O", "O", "O", "O", "O", "O", "O", "O", "O", "O", "O", "O", "O", "Al", "Al", "Al", "Al", "Al", "Al", "Al", "Al", "Lu", "Lu", "Lu", "La", "La", "La", "La", "La", "La", "La", "La", "La", "La", "La", "O", "O", "O", "O", "O", "O", "O", "O", "O", "O", "O", "O", "O", "O", "O", "O", "O", "O", "O", "O", "O", "O", "O", "O", "O", "O", "O", "O", "O", "O", "O", "O", "O", "O", "O", "O", "O", "O", "O", "Ti", "Ti", "Ti", "Ge", "Ge", "Ge", "Ge", "Ge", "Ge", "Ge", "Ti", "Ti", "Ti", "Sr", "Sr", "Sr", "Pb", "Pb", "Pb", "Sr", "Sr", "Sr", "Sr", "Pb", "Pb", "Pb"], "cell": [[5.524, 0.0, 0.0], [0.0, 5.524, 0.0], [0.01173, 0.176796, 46.438986]], "positions": [[1.416763, 1.51966, 46.193679], [1.409347, 1.407086, 7.563075], [1.413661, 1.471308, 15.371456], [4.18502, 1.467553, 8.008053], [4.189334, 1.531775, 15.816434], [1.355024, 4.297465, 46.239313], [1.347608, 4.184891, 7.608709], [1.351922, 4.249113, 15.41709], [4.123281, 4.245358, 8.053688], [4.127595, 4.30958, 15.862069], [0.325865, 0.0808, 1.900602], [0.330179, 0.145022, 9.708983], [0.334493, 0.209244, 17.517364], [2.453099, 2.75412, 1.798227], [2.457413, 2.818342, 9.606608], [2.461727, 2.882564, 17.414989], [0.984076, 1.617475, 4.13198], [0.98839, 1.681697, 11.940361], [0.992704, 1.745919, 19.748742], [3.952889, 1.02208, 3.680726], [3.957203, 1.086302, 11.489107], [3.961517, 1.150524, 19.297488], [1.575425, 4.566142, 4.127655], [1.579739, 4.630364, 11.936036], [1.584053, 4.694586, 19.744417], [4.544238, 3.970747, 3.676401], [4.548552, 4.034969, 11.484782], [4.552866, 4.099191, 19.293163], [5.202449, 5.507422, 5.907779], [5.206763, 5.571644, 13.71616], [3.075215, 2.834102, 6.010154], [3.079529, 2.898324, 13.818535], [3.083843, 2.962546, 21.626916], [0.0, 0.0, -0.0], [0.004314, 0.064222, 7.808381], [0.008628, 0.128444, 15.616762], [2.766314, 2.826222, 7.808381], [2.770628, 2.890444, 15.616762], [0.002157, 0.032111, 3.904191], [0.006471, 0.096333, 11.712572], [0.010785, 0.160555, 19.520953], [2.764157, 2.794111, 3.904191], [2.768471, 2.858333, 11.712572], [2.772785, 2.922555, 19.520953], [2.760512, 5.502938, 1.867228], [2.764826, 0.04316, 9.675609], [2.76914, 0.107382, 17.48399], [0.000556, 2.702203, 1.872218], [0.00487, 2.766425, 9.680599], [0.009184, 2.830647, 17.48898], [2.767802, 0.085284, 5.941153], [2.772116, 0.149506, 13.749534], [0.003757, 2.886019, 5.936163], [0.008071, 2.950241, 13.744544], [0.012385, 3.014463, 21.552925], [1.430031, 1.56361, 23.392102], [1.42999, 1.563667, 31.073929], [1.429949, 1.563724, 38.755756], [4.117623, 1.563562, 23.394893], [4.117582, 1.563619, 31.07672], [4.117541, 1.563676, 38.758547], [4.10577, 1.386937, 0.001388], [1.430083, 4.313688, 23.392117], [1.430042, 4.313745, 31.073944], [1.430001, 4.313802, 38.755771], [4.117675, 4.31364, 23.394908], [4.117634, 4.313697, 31.076735], [4.117593, 4.313754, 38.758562], [4.105822, 4.137015, 0.001403], [0.013782, 0.176706, 25.345305], [0.013741, 0.176763, 33.027132], [0.0137, 0.17682, 40.708959], [2.772004, 2.938643, 25.282603], [2.771963, 2.9387, 32.96443], [2.771922, 2.938757, 40.646257], [1.386844, 1.520479, 27.235803], [1.386803, 1.520536, 34.91763], [1.386762, 1.520593, 42.599457], [4.16075, 1.520399, 27.233068], [4.160709, 1.520456, 34.914895], [4.160668, 1.520513, 42.596722], [1.386915, 4.356908, 27.235769], [1.386874, 4.356965, 34.917596], [1.386833, 4.357022, 42.599423], [4.160821, 4.356828, 27.233034], [4.16078, 4.356885, 34.914861], [4.160739, 4.356942, 42.596688], [0.009924, 0.176544, 21.441705], [0.009883, 0.176601, 29.123532], [0.009842, 0.176658, 36.805359], [5.533801, 0.176715, 44.487186], [2.775661, 2.938664, 29.186234], [2.77562, 2.938721, 36.868061], [2.775579, 2.938778, 44.549888], [0.011853, 0.176625, 23.393505], [0.011812, 0.176682, 31.075332], [0.011771, 0.176739, 38.757159], [2.773853, 2.938625, 23.393505], [2.773812, 2.938682, 31.075332], [2.773771, 2.938739, 38.757159], [2.762, 2.762, 0.0], [0.011833, 0.176654, 27.234418], [0.011792, 0.176711, 34.916245], [0.011751, 0.176768, 42.598072], [2.773833, 2.938654, 27.234418], [2.773792, 2.938711, 34.916245], [2.773751, 2.938768, 42.598072], [2.773601, 0.17662, 25.313943], [2.77356, 0.176677, 32.99577], [2.773519, 0.176734, 40.677597], [0.011558, 2.938671, 25.313975], [0.011517, 2.938728, 32.995802], [0.011476, 2.938785, 40.677629], [2.774105, 0.17663, 21.473067], [2.774064, 0.176687, 29.154894], [2.774023, 0.176744, 36.836721], [2.773982, 0.176801, 44.518548], [0.012107, 2.938636, 29.154862], [0.012066, 2.938693, 36.836689], [0.012025, 2.93875, 44.518516]]}, "structure_after_relaxing_A": {"symbols": ["O", "O", "O", "O", "O", "O", "O", "O", "O", "O", "O", "O", "O", "O", "O", "O", "O", "O", "O", "O", "O", "O", "O", "O", "O", "O", "O", "O", "O", "O", "O", "O", "O", "Al", "Al", "Al", "Al", "Al", "Al", "Al", "Al", "Lu", "Lu", "Lu", "La", "La", "La", "La", "La", "La", "La", "La", "La", "La", "La", "O", "O", "O", "O", "O", "O", "O", "O", "O", "O", "O", "O", "O", "O", "O", "O", "O", "O", "O", "O", "O", "O", "O", "O", "O", "O", "O", "O", "O", "O", "O", "O", "O", "O", "O", "O", "O", "O", "O", "Ti", "Ti", "Ti", "Ge", "Ge", "Ge", "Ge", "Ge", "Ge", "Ge", "Ti", "Ti", "Ti", "Sr", "Sr", "Sr", "Pb", "Pb", "Pb", "Sr", "Sr", "Sr", "Sr", "Pb", "Pb", "Pb"], "cell": [[5.524, 0.0, 0.0], [0.0, 5.524, 0.0], [0.01173, 0.176796, 46.438986]], "positions": [[1.471563, 1.512291, 46.362602], [1.409347, 1.407086, 7.563075], [1.421697, 1.462266, 15.361142], [4.18502, 1.467553, 8.008053], [4.204084, 1.549376, 15.787526], [1.354917, 4.27109, 46.401093], [1.347608, 4.184891, 7.608709], [1.341334, 4.239095, 15.422554], [4.123281, 4.245358, 8.053688], [4.111296, 4.322213, 15.852758], [0.215344, 0.078905, 1.888078], [0.330179, 0.145022, 9.708983], [0.301863, 0.217613, 17.483351], [2.571301, 2.761715, 1.798069], [2.457413, 2.818342, 9.606608], [2.478272, 2.848354, 17.399996], [0.963438, 1.630559, 4.076506], [0.98839, 1.681697, 11.940361], [0.974978, 1.754976, 19.696983], [3.909114, 0.994403, 3.726173], [3.957203, 1.086302, 11.489107], [3.989088, 1.16502, 19.276202], [1.577852, 4.578893, 4.077897], [1.579739, 4.630364, 11.936036], [1.561377, 4.665272, 19.590577], [4.558262, 3.94593, 3.704625], [4.548552, 4.034969, 11.484782], [4.545126, 4.099621, 19.320108], [5.218679, 5.511956, 5.905198], [5.206763, 5.571644, 13.71616], [3.061878, 2.842198, 6.00858], [3.079529, 2.898324, 13.818535], [2.988779, 2.962697, 21.619272], [0.02548, 0.00509, -0.021232], [0.004314, 0.064222, 7.808381], [0.000417, 0.136439, 15.60193], [2.766314, 2.826222, 7.808381], [2.776549, 2.887502, 15.609349], [-0.019358, 0.032533, 3.892825], [0.006471, 0.096333, 11.712572], [0.02763, 0.158655, 19.418025], [2.765621, 2.796557, 3.914702], [2.768471, 2.858333, 11.712572], [2.76742, 2.915177, 19.497078], [2.734972, 5.522163, 1.850633], [2.764826, 0.04316, 9.675609], [2.761185, 0.115333, 17.477361], [-0.002184, 2.729931, 1.844018], [0.00487, 2.766425, 9.680599], [0.014603, 2.847743, 17.475318], [2.768697, 0.078423, 5.935506], [2.772116, 0.149506, 13.749534], [0.002501, 2.880325, 5.931685], [0.008071, 2.950241, 13.744544], [0.014298, 3.014655, 21.466542], [1.433968, 1.568971, 23.270526], [1.42999, 1.563667, 31.073929], [1.429842, 1.563842, 38.744663], [4.18057, 1.616806, 23.480446], [4.117582, 1.563619, 31.07672], [4.114994, 1.565171, 38.774699], [4.161417, 1.429318, 0.153635], [1.384928, 4.265627, 23.295697], [1.430042, 4.313745, 31.073944], [1.428662, 4.312967, 38.750189], [4.107857, 4.341905, 23.540934], [4.117634, 4.313697, 31.076735], [4.114454, 4.313118, 38.779993], [4.083831, 4.187918, 0.179346], [0.118086, 0.1966, 25.381074], [0.013741, 0.176763, 33.027132], [0.053947, 0.185769, 40.723233], [2.679196, 2.916312, 25.297354], [2.771963, 2.9387, 32.96443], [2.733491, 2.934227, 40.650892], [1.396408, 1.531482, 27.308637], [1.386803, 1.520536, 34.91763], [1.379595, 1.529599, 42.662365], [4.161363, 1.525415, 27.220369], [4.160709, 1.520456, 34.914895], [4.147166, 1.520131, 42.565305], [1.402388, 4.360186, 27.288014], [1.386874, 4.356965, 34.917596], [1.386298, 4.360202, 42.648459], [4.165837, 4.357764, 27.204394], [4.16078, 4.356885, 34.914861], [4.158259, 4.352512, 42.547024], [-0.161792, 0.099731, 21.50885], [-0.016384, 0.17271, 29.128631], [0.009842, 0.176658, 36.805359], [5.426678, 0.160941, 44.523881], [2.80178, 2.945962, 29.197209], [2.77562, 2.938721, 36.868061], [2.877016, 2.968787, 44.553564], [-0.023194, 0.20264, 23.382046], [0.011812, 0.176682, 31.075332], [0.018227, 0.179559, 38.77479], [2.775483, 2.954597, 23.441757], [2.773812, 2.938682, 31.075332], [2.772129, 2.93913, 38.756954], [2.746664, 2.762962, -0.048864], [0.017689, 0.182369, 27.241531], [0.011792, 0.176711, 34.916245], [0.009526, 0.18005, 42.648102], [2.755372, 2.936973, 27.264939], [2.773792, 2.938711, 34.916245], [2.796362, 2.940931, 42.584475], [2.766039, 0.185448, 25.344609], [2.77356, 0.176677, 32.99577], [2.768701, 0.177615, 40.684391], [-0.002207, 2.9608, 25.365622], [0.011517, 2.938728, 32.995802], [0.015997, 2.942735, 40.686496], [2.758228, 0.204289, 21.471562], [2.782362, 0.175921, 29.166517], [2.774023, 0.176744, 36.836721], [2.782634, 0.174566, 44.52076], [0.005298, 2.941393, 29.173262], [0.012066, 2.938693, 36.836689], [0.042482, 2.952359, 44.511703]]}}, "run_times": ["r²SCAN relaxation of a strained layer in the DFT code, 4 runs (20 atoms): 60 to 124 s each on 16 vCPUs (AMD EPYC, Intel Xeon).", "r²SCAN bands and permittivity of a strained layer in the DFT code, 2 runs (20 atoms): 74 to 218 s each on 16 vCPUs (AMD EPYC, Intel Xeon).", "r²SCAN, HSE06, dielectric-dependent hybrid and spin–orbit levels of a strained layer in the DFT code, 2 runs (20 atoms): 175 to 256 s each on 16 vCPUs (AMD EPYC, Intel Xeon).", "r²SCAN relaxation of the superlattice (120 atoms): 757 s on 16 vCPUs (Intel Xeon)."]}